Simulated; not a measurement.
{"formula": "RbBa3BiO6", "space_group": "R-3c", "property": "refractive index and optical absorption", "method": {"name": "r²SCAN by independent particles, moved to HSE06's gap, without excitons, local fields, phonons or spin–orbit coupling", "program": "dft", "known_error": "In our tests on 54 crystals with direct gaps over 1.2 eV, it missed the refractive index measured below the gap by 3% on average, while Abbe numbers were about a quarter too high, and absorption near the edge was often only half the measured."}, "notes": ["If p, d or f levels of Bi form a band edge, spin–orbit coupling mixes them, which can brighten a weak or forbidden transition, though not one that parity forbids, and can shrink the spread between polarisations.", "The onsets share the error of HSE06's gap. In our tests on 150 semiconductors to which it gave 1 to 4 eV, HSE06 missed the measured gap by 0.3 eV on average, and was up to about 1 eV too narrow in ionic ones.", "The remaining notes are on the crystal's structure and ground state.", "The gap in r²SCAN is typically 20 to 30% too narrow, by our tests."], "structure": {"cell": {"a": 10.344, "c": 13.22}, "sites": [["Rb", "6a", 0, 0, 0.25], ["Ba", "18e", 0.3548, 0, 0.25], ["Bi", "6b", 0, 0, 0], ["O", "36f", 0.0241, 0.1833, 0.4093]], "relaxed_in": "r²SCAN", "starting_structure": "a guess, made by putting other elements into another crystal's structure, and relaxing or resizing it with learned potentials"}, "values": {"refractive_index_at_long_wavelengths": 1.98, "electronic_permittivity": 3.91, "refractive_index_at_589_nm": 2.04, "refractive_index_at_589_nm_by_polarisation": {"across c": 2.05, "along c": 2.02}, "birefringence_at_long_wavelengths": 0.025, "birefringence_at_589_nm": 0.032, "abbe_number": 19, "onset_of_direct_absorption_at_1_per_μm_eV": 3.32, "onset_above_band_gap_eV": 0.2, "onset_of_direct_absorption_at_10_per_μm_eV": 3.83, "direct_absorption_at_589_nm_per_μm": 0, "efficiency_of_an_ideal_solar_cell_0.5_μm_thick_by_direct_absorption_percent": 2.3}, "ground_state": {"method": "r²SCAN", "program": "dft", "energy_above_hull_meV_per_atom": 0, "magnetic_order": "none"}, "notes_on_the_results": {"notes": ["Every transition is moved up by 0.99 eV, which makes the least direct gap 3.19 eV, as in HSE06. The band gap in HSE06 is 3.13 eV, and without phonons nothing is absorbed between the two.", "The transition across r²SCAN's least direct gap, at Γ, is weak: its Kane energy 2|p|²/m is 0.47 eV, as a mean over polarisations (0.00 across c and 1.4 along c). That is summed over the 3 transitions within about 0.03 eV of the lowest. The first transition at that point whose mean Kane energy is 1 eV or more lies 0.17 eV higher.", "Some polarisation reaches 1 per μm at 3.21 eV, and at 3.35 eV all of them do, a spread of 0.14 eV. By axis, it is first reached at 3.35 eV across c and 3.21 eV along c.", "Up to 10 eV, the mean ε₂, smoothed by 0.1 eV, has peaks of 2.5 at 4.3 eV, 7.1 at 7.0 eV and 4.3 at 7.9 eV.", "Sunlight (AM1.5G) offers 1.3 mA/cm² above the band gap of 3.13 eV, of which a film 500 nm thick on a mirror, with no reflection at its front, absorbs 0.9 by direct transitions. With only the radiative loss of a perfect absorber with that gap, a film's efficiency would be 2.3%."]}, "run_times": {"this_property": ["HSE06 single point with band energies (22 atoms, 3×3×3 k-mesh, bands at 3 k-points): 46 s on 16 vCPUs (Intel Xeon).", "r²SCAN single point with independent-particle optics (22 atoms, 54 k-points, 201 bands, k·p interpolation between the k-points): 82 s on 4 vCPUs (Intel Xeon).", "r²SCAN single point with independent-particle optics (22 atoms, 54 k-points, 1 k-point for the optics, 65 empty bands): 33 s on 4 vCPUs (Intel Xeon).", "Together these used 20 vCPU-minutes."]}}